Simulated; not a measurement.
{"formula": "ScMnCoGe2", "space_group": "I-4m2", "property": "Bader charges", "method": {"name": "r²SCAN, with Bader's analysis of the density", "program": "our DFT code", "known_error": "In our tests on over 100 crystals, our DFT code's and VASP's mean charges of an element differed by 0.01 e in the median, and by about 0.3 e at most, in perchlorates, where our DFT code's match a calculation with all the electrons."}, "notes": ["A Bader charge is not an oxidation state: in a salt it's usually smaller, and in an alloy it also counts how the atoms share the space.", "Our own script averages the atoms' charges, and gives any maximum of the density on a bond between two like atoms of a non-metal or metalloid to those atoms.", "Electrons between the atoms, as in an electride, count as an atom's unless the density has a maximum there.", "The remaining notes are on the crystal's structure and ground state.", "r²SCAN puts the magnetic metals Cr, Fe and Co too low in energy beside many of their compounds, so one that has been made can seem unstable, most of all where that element is among its competing phases.", "r²SCAN can give a metal moments that are too large, or that the real one lacks, and can choose the wrong order."], "values": {"mean_charges_e": {"Sc": 1.58, "Mn": 0.47, "Co": -0.25, "Ge": -0.9}, "mean_basin_volumes_Å3": {"Sc": 11.7, "Mn": 12.3, "Co": 14.0, "Ge": 19.6}}, "structure": {"cell": {"a": 3.815, "c": 10.616}, "sites": [["Sc", "2a", 0, 0, 0], ["Mn", "2c", 0, 0.5, 0.25], ["Co", "2d", 0, 0.5, 0.75], ["Ge", "4e", 0, 0, 0.3868]], "relaxed_in": "r²SCAN", "starting_structure": "a calculated one from the Alexandria database"}, "ground_state": {"method": "r²SCAN", "program": "our DFT code", "energy_above_hull_meV_per_atom": 55, "magnetic_order": "ferromagnetic"}, "run_times": {"this_property": ["Our DFT code, r²SCAN single point with Bader charges (5 atoms, 2,304 k-points, spin-polarised): 3.5 min on 4 vCPUs (Intel Xeon)."]}}